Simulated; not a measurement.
{"formula": "FrK2F3", "space_group": "P-3m1", "property": "band gap", "method": {"name": "HSE06, without phonons or spin–orbit coupling, but for the values that name the coupling", "program": "dft"}, "notes": ["The change that spin–orbit coupling makes to the gap is from HSE06 made self-consistent with it.", "The remaining notes are on the crystal's structure and ground state.", "Nearly all the compounds of Fr from which the hull is built are copies of like elements' compounds, so a missing competing phase is likelier than usual."], "values": {"band_gap_eV": 7.12, "gap_type": "indirect", "valence_top_at": "M", "conduction_bottom_at": "Γ", "least_direct_gap_eV": 7.21, "least_direct_gap_at": "Γ", "band_gap_with_spin_orbit_eV": 6.94, "least_direct_gap_with_spin_orbit_eV": 7.11}, "structure": {"cell": {"a": 3.969, "c": 9.686}, "sites": [["Fr", "1a", 0, 0, 0], ["K", "2d", "1/3", "2/3", 0.351], ["F", "1b", 0, 0, 0.5], ["F", "2d", "1/3", "2/3", 0.7983]], "relaxed_in": "r²SCAN", "starting_structure": "a guess, made by putting other elements into another crystal's structure, with its cell estimated from like compounds, by learned potentials and a fit to DFT's volumes"}, "ground_state": {"method": "r²SCAN", "program": "dft", "energy_above_hull_meV_per_atom": 30, "band_gap_eV": 6.02, "band_gap_with_spin_orbit_eV": 5.92, "magnetic_order": "none"}, "notes_on_the_results": {"on_the_method": {"known_error": "In our tests on 19 halides to which it gave over 6 eV, HSE06 was 2 eV narrower than the measured gap on average."}}, "run_times": {"this_property": ["HSE06 single point with band energies (6 atoms, 50 k-points, bands at 4 k-points): 8 s on 16 vCPUs (Intel Xeon).", "HSE06 single point (6 atoms, 36 k-points): 5 s on 16 vCPUs (Intel Xeon).", "HSE06+SOC single point (6 atoms, 36 k-points): 1.8 min on 16 vCPUs (Intel Xeon).", "Together these used 33 vCPU-minutes."]}}